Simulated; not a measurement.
{"formula": "RaSr2Te3", "space_group": "P-3m1", "property": "relaxed structure and formation energy", "method": {"name": "r²SCAN+rVV10", "program": "dft", "known_error": "On compounds with a large volume per atom in our tests, it missed measured formation enthalpies by 0.06 eV per atom and volumes by 1.7% on average."}, "notes": ["A learned potential took the relaxation's first steps, and DFT finished it. No distortion of lower symmetry was looked for, except any that an order of spins or orbitals brings, so the crystal may be unstable against one.", "The values with spin–orbit coupling rest on a further run, with no atom moved. All the others leave it out.", "The hull is built from a list of measured and predicted phases of these elements, in the same method. Most of those were relaxed by a learned potential and then loosely by DFT, which in a few left the potential's cell as it was.", "A label such as Te1 counts that element's sites, in the structure's order.", "The formation energy is relative to bcc Ra, fcc Sr (ferromagnetic in r²SCAN+rVV10, unlike the real metal; the moments lower that metal by about 8 meV per Sr atom) and trigonal Te.", "Our list of phases has no other structure of this formula, so none was compared.", "Nearly all the compounds of Ra from which the hull is built are copies of like elements' compounds, so a missing competing phase is likelier than usual.", "Radium has no stable isotope, so this crystal is radioactive.", "The gap in r²SCAN+rVV10 is typically 20 to 30% too narrow, by our tests.", "With spin–orbit coupling a gap in r²SCAN+rVV10 is usually too narrow, so it needn't be nearer the real one than the gap without."], "structure": {"cell": {"a": 4.835, "c": 11.899}, "sites": [["Ra", "1a", 0, 0, 0], ["Sr", "2d", "1/3", "2/3", 0.342], ["Te", "1b", 0, 0, 0.5], ["Te", "2d", "1/3", "2/3", 0.8152]], "relaxed_in": "r²SCAN+rVV10", "before_relaxation": {"source": "a guess, made by putting other elements into another crystal's structure, with its cell estimated from like compounds, by learned potentials and a fit to DFT's volumes", "space_group": "P-3m1", "cell": {"a": 4.845, "c": 11.871}, "sites": [["Ra", "1a", 0, 0, 0], ["Sr", "2d", "1/3", "2/3", 0.343], ["Te", "1b", 0, 0, 0.5], ["Te", "2d", "1/3", "2/3", 0.8095]]}}, "values": {"formation_energy_eV_per_atom": -2.01, "energy_above_hull_meV_per_atom": 15, "cohesive_energy_eV_per_atom": 4.19, "band_gap_eV": 2.03, "gap_is_direct": false, "least_direct_gap_eV": 2.59, "density_g_per_cm3": 5.4, "volume_Å3_per_atom": 40.16, "magnetic_order": "none", "formation_energy_with_spin_orbit_eV_per_atom": -2.003, "band_gap_with_spin_orbit_eV": 1.77, "least_direct_gap_with_spin_orbit_eV": 2.32, "dimensions_of_bonding": 3, "is_polar": false, "nearest_neighbours_Å": {"Sr–Te": 3.36, "Ra–Te": 3.55}, "neighbours": {"Ra": "6 Te at 3.55 Å [RaTe₆ octahedron, angles 86 to 94°]", "Sr": "6 Te (3 at 3.36 and 3 at 3.37 Å) [SrTe₆ octahedron]", "Te1": "6 Sr at 3.37 Å", "Te2": "3 Sr at 3.36 Å and 3 Ra at 3.55 Å"}, "lowest_mixture_of_other_formulas": [{"formula": "SrTe", "space_group": "Fm-3m", "share_of_atoms": 0.667, "formation_energy_eV_per_atom": -2.04, "structure_is_from": "the Materials Project"}, {"formula": "RaTe", "space_group": "Fm-3m", "share_of_atoms": 0.333, "formation_energy_eV_per_atom": -1.994, "structure_is_by_analogy": true}], "energy_above_that_mixture_meV_per_atom": 15}, "notes_on_the_results": {"notes": ["Through its 6 Te, Ra shares edges with 6 Ra and 6 Sr, and corners with 6 Sr. Through its 6 Te, Sr shares edges with 3 Ra and 9 Sr, and corners with 3 Ra and 3 Sr (Sr–Te–Sr 180°).", "The relaxed crystal is itself among the listed phases, one built by analogy with a form of BaSr₂Te₃.", "No moments survive from a start with parallel spins.", "The band gap is indirect, from Γ to M. The least direct gap lies at M."]}, "run_times": {"relaxation_and_ground_state": ["The learned potential PET-MAD, first guess at the structure, which DFT may not use (6 atoms): 15 s on 4 vCPUs (Intel Xeon).", "r²SCAN+rVV10 single point, 2 runs (6 atoms): 7 s (36 k-points) and 25 s (50 k-points, spin-polarised) on 4 vCPUs (AMD EPYC).", "r²SCAN+rVV10 relaxation (6 atoms, 50 k-points, 6 steps): 41 s on 4 vCPUs (AMD EPYC).", "r²SCAN+rVV10 relaxation (6 atoms, 243 k-points, 3 steps): 28 s on 16 vCPUs (Intel Xeon).", "r²SCAN+rVV10 single point with band energies, 2 runs (6 atoms, 50 k-points): 10 s (bands at 20 k-points) and 12 s (bands at 52 k-points) on 4 vCPUs (AMD EPYC).", "r²SCAN+rVV10+SOC single point with band energies (6 atoms, 36 k-points, bands at 8 k-points): 35 s on 4 vCPUs (AMD EPYC).", "r²SCAN+rVV10+SOC single point with band energies (6 atoms, 36 k-points, with a search for the band edges over many further k-points): 2.2 min on 16 vCPUs (Intel Xeon).", "Together these used 52 vCPU-minutes."]}}